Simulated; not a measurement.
{"series": "On fluorides and fluorinated surfaces, SiCl(CH₃)₃ hands one Cl to a metal atom, and leaves with one of the surface's halogen atoms", "what_changes": "the surface", "about": "These values are gathered from the members' own records, and the series may have further members that aren't given here. A pair of members is compared in the methods that have both. The methods disagree on it if two put it in opposite orders, each by more than any stated margin, and it's otherwise too close to tell if one is within that margin. Signs are counted likewise. A percentage is null where the mean size is within the margin. Agreement between methods doesn't show that they're right.", "quantities": [{"quantity": "the barrier from the lowest earlier minimum on the surface to the saddle, in eV", "methods_and_checks": [{"for": ["GaF₃(01-12) at its fivefold site", "HfF₄(100)", "InF₃(01-12)", "LaF₃(0001)", "LiF(100)", "MgF₂(110)", "ScF₃(100) at its fivefold site", "ZnF₂(110)", "amorphous AlOF", "amorphous Al₂O₃ with 7.2 F per nm²", "amorphous HfF₄", "amorphous HfO₂ with 6.7 F per nm²", "fluorinated monoclinic HfO₂(-111), with 18.3 F per nm²", "fluorinated monoclinic ZrO₂(-111), with 18.0 F per nm²", "fluorinated wurtzite ZnO(10-10), with 11.9 F per nm²", "fluorinated α-Al₂O₃(0001), with 10.2 F per nm²", "fluorinated α-Al₂O₃(0001), with 15.3 F per nm²", "fluorinated β-Ga₂O₃(010), with 11.6 F per nm²", "α-AlF₃(01-12) at its fivefold site", "α-AlF₃(01-12) at its sixfold site", "α-AlF₃(01-12) with one added AlF₃ unit", "β-ZrF₄(100)"], "about": "A model of a step in thermal atomic layer etching. Materials and reagents are varied systematically, so this pair needn't be a known or workable etch. A star marks what is bound to the surface. Each gas is the one written molecule, though some would condense or form dimers, as those of Al and Ga do strongly. Plane-wave PAW DFT on slabs in the DFT code, with no zero-point terms. A learned potential proposed the structures, r²SCAN+rVV10 converged them, and any other method is a single point on those. This sort missed our check against the temperatures at which chlorosilanes begin to exchange Cl for F on fluoride powders, which tests only an order. Over 14 cases, the path's highest point over the free reagent in r²SCAN+rVV10 put 16 of 22 like pairs (73%) in the measured order, where the mark was 75% and chance gives 50%. No other reagent or sort of surface was tested. Si(CH₃)₄, which doesn't react, lay above SiCl₄ on 5 of the 5 fluorides that have both values, where the mark was 5 of 6. No single step's measured barrier was found. RPBE has no dispersion term, so can put a state that dispersion binds, as it does a large adsorbed molecule, far too high. The methods' agreement is therefore also counted without it. A search with twice the effort and another seed led DFT to a highest saddle or a product over 0.1 eV lower in 8 of 28 repeated cases (by up to 1.19 eV), and to another sort of outcome in 3. On bare oxides alone, it found a lower one in 4 of 7. "}, {"for": ["amorphous SiO₂ with 4.1 F per nm²", "α-cristobalite SiO₂(101) with 4.9 F per nm²", "β-Si₃N₄(0001) with 6.0 F and 6.0 NH per nm²"], "about": "A model of a step in thermal atomic layer etching. Materials and reagents are varied systematically, so this pair needn't be a known or workable etch. A star marks what is bound to the surface. Each gas is the one written molecule, though some would condense or form dimers, as those of Al and Ga do strongly. Plane-wave PAW DFT on slabs in the DFT code, with no zero-point terms. A learned potential proposed the structures, r²SCAN+rVV10 converged them, and any other method is a single point on those. This sort missed our check against the temperatures at which chlorosilanes begin to exchange Cl for F on fluoride powders, which tests only an order. Over 14 cases, the path's highest point over the free reagent in r²SCAN+rVV10 put 16 of 22 like pairs (73%) in the measured order, where the mark was 75% and chance gives 50%. No other reagent or sort of surface was tested. Si(CH₃)₄, which doesn't react, lay above SiCl₄ on 5 of the 5 fluorides that have both values, where the mark was 5 of 6. No single step's measured barrier was found. RPBE has no dispersion term, so can put a state that dispersion binds, as it does a large adsorbed molecule, far too high. The methods' agreement is therefore also counted without it. A value “on a cluster” is a hybrid's on the slab, corrected to the named method on a cluster that is cut from it, and so isn't independent of that hybrid's. A search with twice the effort and another seed led DFT to a highest saddle or a product over 0.1 eV lower in 8 of 28 repeated cases (by up to 1.19 eV), and to another sort of outcome in 3. On bare oxides alone, it found a lower one in 4 of 7. "}], "members": [{"member": "GaF₃(01-12) at its fivefold site", "note": "F* + SiCl(CH₃)₃ → Cl* + SiF(CH₃)₃. Si goes to a terminal F that isn't bonded to that Ga atom. Once the gas had left, the ligand moved to another atom. Its own record lists a doubt.", "r²SCAN+rVV10": 0.6, "HSE06-D3(BJ)": 0.62, "rev-vdW-DF2": 0.58, "RPBE": 0.66, "ωB97M-V": 0.56}, {"member": "HfF₄(100)", "note": "F* + SiCl(CH₃)₃ → Cl* + SiF(CH₃)₃. Si goes to a terminal F of the same Hf atom.", "r²SCAN+rVV10": 1.0, "HSE06-D3(BJ)": 1.0, "rev-vdW-DF2": 0.95, "RPBE": 0.85, "ωB97M-V": 0.99}, {"member": "InF₃(01-12)", "note": "F* + SiCl(CH₃)₃ → Cl* + SiF(CH₃)₃. Si goes to a bridging F of the same In atom.", "r²SCAN+rVV10": 0.29, "HSE06-D3(BJ)": 0.26, "rev-vdW-DF2": 0.26, "RPBE": 0.42, "ωB97M-V": 0.28}, {"member": "LaF₃(0001)", "note": "F* + SiCl(CH₃)₃ → Cl* + SiF(CH₃)₃. Si goes to a bridging F of the same La atom. Its own record lists a doubt.", "r²SCAN+rVV10": 0.72, "HSE06-D3(BJ)": 0.74, "rev-vdW-DF2": 0.78, "RPBE": 1.18, "ωB97M-V": 0.71}, {"member": "LiF(100)", "note": "F* + SiCl(CH₃)₃ → Cl* + SiF(CH₃)₃. Si goes to a bridging F of the same Li atom. In r²SCAN+rVV10 this path's own products lie 0.6 eV above the saddle. Its path ends far above the lowest product."}, {"member": "MgF₂(110)", "note": "F* + SiCl(CH₃)₃ → Cl* + SiF(CH₃)₃. Si goes to a bridging F that isn't bonded to that Mg atom. Once the gas had left, the ligand moved to another atom.", "r²SCAN+rVV10": 0.96, "HSE06-D3(BJ)": 0.99, "rev-vdW-DF2": 0.9, "RPBE": 1.0, "ωB97M-V": 0.94}, {"member": "ScF₃(100) at its fivefold site", "note": "F* + SiCl(CH₃)₃ → Cl* + SiF(CH₃)₃. Si goes to a terminal F that isn't bonded to that Sc atom.", "r²SCAN+rVV10": 0.71, "HSE06-D3(BJ)": 0.81, "rev-vdW-DF2": 0.81, "RPBE": 1.24, "ωB97M-V": 0.65}, {"member": "ZnF₂(110)", "note": "F* + SiCl(CH₃)₃ → Cl* + SiF(CH₃)₃. Si goes to a bridging F that isn't bonded to that Zn atom.", "r²SCAN+rVV10": 0.93, "HSE06-D3(BJ)": 0.92, "rev-vdW-DF2": 0.86, "RPBE": 0.87, "ωB97M-V": 0.89}, {"member": "amorphous AlOF", "note": "F* + SiCl(CH₃)₃ → Cl* + SiF(CH₃)₃. Si goes to a bridging F of the same Al atom. No path was converged up to one of its minima, so a higher saddle may lie there. Its starting surface lies 0.2 eV above its lowest form. Its own record lists a doubt. It counts from the gas bound at another site.", "r²SCAN+rVV10": 1.49, "HSE06-D3(BJ)": 1.49, "rev-vdW-DF2": 1.52, "RPBE": 2.13, "ωB97M-V": 1.41}, {"member": "amorphous Al₂O₃ with 7.2 F per nm²", "note": "F* + SiCl(CH₃)₃ → Cl* + SiF(CH₃)₃. Si goes to a terminal F of the same Al atom. It's on the prepared surface, which can rebuild to a lower form. Its own record lists a doubt. It counts from the gas bound at another site.", "r²SCAN+rVV10": 0.95, "HSE06-D3(BJ)": 1.03, "rev-vdW-DF2": 0.98, "RPBE": 1.1, "ωB97M-V": 0.99}, {"member": "amorphous HfF₄", "note": "F* + SiCl(CH₃)₃ → Cl* + SiF(CH₃)₃. Si goes to a terminal F of the same Hf atom. Its own record lists a doubt.", "r²SCAN+rVV10": 0.62, "HSE06-D3(BJ)": 0.65, "rev-vdW-DF2": 0.62, "RPBE": 0.77, "ωB97M-V": 0.59}, {"member": "amorphous HfO₂ with 6.7 F per nm²", "note": "F* + SiCl(CH₃)₃ → Cl* + SiF(CH₃)₃. Si goes to a terminal F of the same Hf atom. The whole face can rebuild to a lower form. Its starting surface lies 0.2 eV above its lowest form. Its own record lists a doubt. It counts from the gas bound at another site.", "r²SCAN+rVV10": 1.01, "HSE06-D3(BJ)": 1.12, "rev-vdW-DF2": 0.98, "RPBE": 0.96, "ωB97M-V": 0.94}, {"member": "amorphous SiO₂ with 4.1 F per nm²", "note": "F* + SiCl(CH₃)₃ → Cl* + SiF(CH₃)₃. Si goes to a terminal F of the same Si atom. It's on the prepared surface, which can rebuild to a lower form. Its own record lists a doubt.", "r²SCAN+rVV10": 1.76, "CCSD(T) on a cluster": 1.96, "HSE06-D3(BJ)": 1.84, "rev-vdW-DF2": 1.7, "RPBE": 2.06, "ωB97M-V": 1.76}, {"member": "fluorinated monoclinic HfO₂(-111), with 18.3 F per nm²", "note": "F* + SiCl(CH₃)₃ → Cl* + SiF(CH₃)₃. Si goes to a terminal F of the same Hf atom. In r²SCAN+rVV10 this path's own products lie 0.4 eV above the saddle. It's on the prepared surface, which can rebuild to a lower form. Its own record lists a doubt.", "r²SCAN+rVV10": 1.11, "HSE06-D3(BJ)": 1.18, "rev-vdW-DF2": 1.07, "RPBE": 1.36, "ωB97M-V": 1.08}, {"member": "fluorinated monoclinic ZrO₂(-111), with 18.0 F per nm²", "note": "F* + SiCl(CH₃)₃ → Cl* + SiF(CH₃)₃. Si goes to a terminal F of the same Zr atom. In r²SCAN+rVV10 this path's own products lie 0.3 eV above the saddle. It's on the prepared surface, which can rebuild to a lower form. Its own record lists a doubt.", "r²SCAN+rVV10": 1.09, "HSE06-D3(BJ)": 1.14, "rev-vdW-DF2": 1.05, "RPBE": 1.27, "ωB97M-V": 1.11}, {"member": "fluorinated wurtzite ZnO(10-10), with 11.9 F per nm²", "note": "F* + SiCl(CH₃)₃ → Cl* + SiF(CH₃)₃. Si goes to a bridging F of the same Zn atom. It's on the prepared surface, which can rebuild to a lower form.", "r²SCAN+rVV10": 0.65, "HSE06-D3(BJ)": 0.71, "rev-vdW-DF2": 0.65, "RPBE": 0.75, "ωB97M-V": 0.65}, {"member": "fluorinated α-Al₂O₃(0001), with 10.2 F per nm²", "note": "F* + SiCl(CH₃)₃ → Cl* + SiF(CH₃)₃. Si goes to a terminal F of the same Al atom. In r²SCAN+rVV10 this path's own products lie 0.2 eV above the saddle. It's on the prepared surface, which can rebuild to a lower form. Its own record lists a doubt.", "r²SCAN+rVV10": 0.49, "HSE06-D3(BJ)": 0.51, "rev-vdW-DF2": 0.46, "RPBE": 0.47, "ωB97M-V": 0.47}, {"member": "fluorinated α-Al₂O₃(0001), with 15.3 F per nm²", "note": "F* + SiCl(CH₃)₃ → Cl* + SiF(CH₃)₃. Si goes to a bridging F of the same Al atom. The path also pulls the metal atom from its site. The path's last stretch only trades one F for another, and may not be needed. Its path ends far above the lowest product."}, {"member": "fluorinated β-Ga₂O₃(010), with 11.6 F per nm²", "note": "F* + SiCl(CH₃)₃ → Cl* + SiF(CH₃)₃. Si goes to a terminal F that isn't bonded to that Ga atom. Once the gas had left, the ligand moved to another atom. It's on the prepared surface, which can rebuild to a lower form. Its own record lists a doubt.", "r²SCAN+rVV10": 0.49, "HSE06-D3(BJ)": 0.5, "rev-vdW-DF2": 0.47, "RPBE": 0.56, "ωB97M-V": 0.46}, {"member": "α-AlF₃(01-12) at its fivefold site", "note": "F* + SiCl(CH₃)₃ → Cl* + SiF(CH₃)₃. Si goes to a terminal F that isn't bonded to that Al atom. In r²SCAN+rVV10 this path's own products lie 0.5 eV above the saddle. Once the gas had left, the ligand moved to another atom.", "r²SCAN+rVV10": 0.61, "HSE06-D3(BJ)": 0.67, "rev-vdW-DF2": 0.62, "RPBE": 0.82, "ωB97M-V": 0.59}, {"member": "α-AlF₃(01-12) at its sixfold site", "note": "No reliable value was found."}, {"member": "α-AlF₃(01-12) with one added AlF₃ unit", "note": "F* + SiCl(CH₃)₃ → Cl* + SiF(CH₃)₃. Si goes to a terminal F of the same Al atom. Its own record lists a doubt. It counts from the gas bound at another site.", "r²SCAN+rVV10": 1.86, "HSE06-D3(BJ)": 1.84, "rev-vdW-DF2": 1.71, "RPBE": 1.22, "ωB97M-V": 1.83}, {"member": "α-cristobalite SiO₂(101) with 4.9 F per nm²", "note": "F* + SiCl(CH₃)₃ → Cl* + SiF(CH₃)₃. Si goes to a terminal F of the same Si atom.", "r²SCAN+rVV10": 1.93, "CCSD(T) on a cluster": 2.11, "HSE06-D3(BJ)": 1.96, "rev-vdW-DF2": 1.83, "RPBE": 2.04, "ωB97M-V": 1.91}, {"member": "β-Si₃N₄(0001) with 6.0 F and 6.0 NH per nm²", "note": "F* + SiCl(CH₃)₃ → Cl* + SiF(CH₃)₃. Si goes to a terminal F of the same Si atom. Its own record lists a doubt.", "r²SCAN+rVV10": 2.45, "CCSD(T) on a cluster": 2.55, "HSE06-D3(BJ)": 2.46, "rev-vdW-DF2": 2.37, "RPBE": 3.02, "ωB97M-V": 2.4}, {"member": "β-ZrF₄(100)", "note": "F* + SiCl(CH₃)₃ → Cl* + SiF(CH₃)₃. Si goes to a terminal F of the same Zr atom. Its own record lists a doubt.", "r²SCAN+rVV10": 1.0, "HSE06-D3(BJ)": 1.03, "rev-vdW-DF2": 0.94, "RPBE": 0.9, "ωB97M-V": 1.02}], "agreement": {"margin": 0.03, "all methods but RPBE and CCSD(T) on a cluster": {"on_each_member's_sign": {"agree": 22, "disagree": 0}, "on_each_pair's_order": {"agree": 208, "disagree": 5, "too_close_to_tell": 18}}, "all methods": {"on_each_member's_sign": {"agree": 22, "disagree": 0}, "on_each_pair's_order": {"agree": 184, "disagree": 28, "too_close_to_tell": 19}}, "HSE06-D3(BJ) against r²SCAN+rVV10": {"on_each_member's_sign": {"agree": 22, "disagree": 0}, "on_each_pair's_order": {"agree": 212, "disagree": 0, "too_close_to_tell": 19}, "mean_difference": 0.0341, "mean_absolute_difference_as_percent_of_the_mean_size": 3.8, "mean_absolute_difference_in_changes_between_members_as_percent_of_their_mean_size": 7.4}, "rev-vdW-DF2 against r²SCAN+rVV10": {"on_each_member's_sign": {"agree": 22, "disagree": 0}, "on_each_pair's_order": {"agree": 213, "disagree": 1, "too_close_to_tell": 17}, "mean_difference": -0.0277, "mean_absolute_difference_as_percent_of_the_mean_size": 4.7, "mean_absolute_difference_in_changes_between_members_as_percent_of_their_mean_size": 10.2}, "ωB97M-V against r²SCAN+rVV10": {"on_each_member's_sign": {"agree": 22, "disagree": 0}, "on_each_pair's_order": {"agree": 213, "disagree": 1, "too_close_to_tell": 17}, "mean_difference": -0.0223, "mean_absolute_difference_as_percent_of_the_mean_size": 2.9, "mean_absolute_difference_in_changes_between_members_as_percent_of_their_mean_size": 5.5}, "RPBE against r²SCAN+rVV10": {"on_each_member's_sign": {"agree": 22, "disagree": 0}, "on_each_pair's_order": {"agree": 187, "disagree": 25, "too_close_to_tell": 19}, "mean_difference": 0.133, "mean_absolute_difference_as_percent_of_the_mean_size": 21.9, "mean_absolute_difference_in_changes_between_members_as_percent_of_their_mean_size": 50.4}, "CCSD(T) on a cluster against r²SCAN+rVV10": {"on_each_member's_sign": {"agree": 3, "disagree": 0}, "on_each_pair's_order": {"agree": 3, "disagree": 0}, "mean_difference": 0.16, "mean_absolute_difference_as_percent_of_the_mean_size": 7.8, "mean_absolute_difference_in_changes_between_members_as_percent_of_their_mean_size": 14.5}}}, {"quantity": "the largest rise on the whole way from the reactants to the products, any desorption included, in eV", "methods_and_checks": [{"for": ["GaF₃(01-12) at its fivefold site", "HfF₄(100)", "InF₃(01-12)", "LaF₃(0001)", "LiF(100)", "MgF₂(110)", "ScF₃(100) at its fivefold site", "ZnF₂(110)", "amorphous AlOF", "amorphous Al₂O₃ with 7.2 F per nm²", "amorphous HfF₄", "amorphous HfO₂ with 6.7 F per nm²", "fluorinated monoclinic HfO₂(-111), with 18.3 F per nm²", "fluorinated monoclinic ZrO₂(-111), with 18.0 F per nm²", "fluorinated wurtzite ZnO(10-10), with 11.9 F per nm²", "fluorinated α-Al₂O₃(0001), with 10.2 F per nm²", "fluorinated α-Al₂O₃(0001), with 15.3 F per nm²", "fluorinated β-Ga₂O₃(010), with 11.6 F per nm²", "α-AlF₃(01-12) at its fivefold site", "α-AlF₃(01-12) at its sixfold site", "α-AlF₃(01-12) with one added AlF₃ unit", "β-ZrF₄(100)"], "about": "A model of a step in thermal atomic layer etching. Materials and reagents are varied systematically, so this pair needn't be a known or workable etch. A star marks what is bound to the surface. Each gas is the one written molecule, though some would condense or form dimers, as those of Al and Ga do strongly. Plane-wave PAW DFT on slabs in the DFT code, with no zero-point terms. A learned potential proposed the structures, r²SCAN+rVV10 converged them, and any other method is a single point on those. This sort missed our check against the temperatures at which chlorosilanes begin to exchange Cl for F on fluoride powders, which tests only an order. Over 14 cases, the path's highest point over the free reagent in r²SCAN+rVV10 put 16 of 22 like pairs (73%) in the measured order, where the mark was 75% and chance gives 50%. No other reagent or sort of surface was tested. Si(CH₃)₄, which doesn't react, lay above SiCl₄ on 5 of the 5 fluorides that have both values, where the mark was 5 of 6. No single step's measured barrier was found. RPBE has no dispersion term, so can put a state that dispersion binds, as it does a large adsorbed molecule, far too high. The methods' agreement is therefore also counted without it. A search with twice the effort and another seed led DFT to a highest saddle or a product over 0.1 eV lower in 8 of 28 repeated cases (by up to 1.19 eV), and to another sort of outcome in 3. On bare oxides alone, it found a lower one in 4 of 7. "}, {"for": ["amorphous SiO₂ with 4.1 F per nm²", "α-cristobalite SiO₂(101) with 4.9 F per nm²", "β-Si₃N₄(0001) with 6.0 F and 6.0 NH per nm²"], "about": "A model of a step in thermal atomic layer etching. Materials and reagents are varied systematically, so this pair needn't be a known or workable etch. A star marks what is bound to the surface. Each gas is the one written molecule, though some would condense or form dimers, as those of Al and Ga do strongly. Plane-wave PAW DFT on slabs in the DFT code, with no zero-point terms. A learned potential proposed the structures, r²SCAN+rVV10 converged them, and any other method is a single point on those. This sort missed our check against the temperatures at which chlorosilanes begin to exchange Cl for F on fluoride powders, which tests only an order. Over 14 cases, the path's highest point over the free reagent in r²SCAN+rVV10 put 16 of 22 like pairs (73%) in the measured order, where the mark was 75% and chance gives 50%. No other reagent or sort of surface was tested. Si(CH₃)₄, which doesn't react, lay above SiCl₄ on 5 of the 5 fluorides that have both values, where the mark was 5 of 6. No single step's measured barrier was found. RPBE has no dispersion term, so can put a state that dispersion binds, as it does a large adsorbed molecule, far too high. The methods' agreement is therefore also counted without it. A value “on a cluster” is a hybrid's on the slab, corrected to the named method on a cluster that is cut from it, and so isn't independent of that hybrid's. A search with twice the effort and another seed led DFT to a highest saddle or a product over 0.1 eV lower in 8 of 28 repeated cases (by up to 1.19 eV), and to another sort of outcome in 3. On bare oxides alone, it found a lower one in 4 of 7. "}], "members": [{"member": "GaF₃(01-12) at its fivefold site", "note": "F* + SiCl(CH₃)₃ → Cl* + SiF(CH₃)₃. Si goes to a terminal F that isn't bonded to that Ga atom. Once the gas had left, the ligand moved to another atom. In r²SCAN+rVV10 it is the leaving molecule's desorption (with any later settling of the surface), after the exchange, from the most strongly bound state that a separate search found, into which no path was calculated. Along the path alone it's 0.95 eV. Its own record lists a doubt.", "r²SCAN+rVV10": 1.59, "HSE06-D3(BJ)": 1.45, "rev-vdW-DF2": 1.31, "RPBE": 0.66, "ωB97M-V": 1.56}, {"member": "HfF₄(100)", "note": "F* + SiCl(CH₃)₃ → Cl* + SiF(CH₃)₃. Si goes to a terminal F of the same Hf atom. In r²SCAN+rVV10 it is the leaving molecule's desorption (with any later settling of the surface), after the exchange, from the most strongly bound state that a separate search found, into which no path was calculated. Along the path alone it's 1.00 eV.", "r²SCAN+rVV10": 1.35, "HSE06-D3(BJ)": 1.27, "rev-vdW-DF2": 1.08, "RPBE": 1.06, "ωB97M-V": 1.38}, {"member": "InF₃(01-12)", "note": "F* + SiCl(CH₃)₃ → Cl* + SiF(CH₃)₃. Si goes to a bridging F of the same In atom. In r²SCAN+rVV10 it is the leaving molecule's desorption (with any later settling of the surface), after the exchange, from the most strongly bound state that a separate search found, into which no path was calculated. Along the path alone it's 0.58 eV.", "r²SCAN+rVV10": 0.73, "HSE06-D3(BJ)": 0.65, "rev-vdW-DF2": 0.54, "RPBE": 0.75, "ωB97M-V": 0.7}, {"member": "LaF₃(0001)", "note": "F* + SiCl(CH₃)₃ → Cl* + SiF(CH₃)₃. Si goes to a bridging F of the same La atom. A rearrangement probably hides the desorption's cost, so it may be far too low. Its own record lists a doubt.", "r²SCAN+rVV10": 0.72, "HSE06-D3(BJ)": 0.74, "rev-vdW-DF2": 0.78, "RPBE": 1.51, "ωB97M-V": 0.71}, {"member": "LiF(100)", "note": "F* + SiCl(CH₃)₃ → Cl* + SiF(CH₃)₃. Si goes to a bridging F of the same Li atom. In r²SCAN+rVV10 this path's own products lie 0.6 eV above the saddle. Its path ends far above the lowest product."}, {"member": "MgF₂(110)", "note": "F* + SiCl(CH₃)₃ → Cl* + SiF(CH₃)₃. Si goes to a bridging F that isn't bonded to that Mg atom. Once the gas had left, the ligand moved to another atom. In r²SCAN+rVV10 it is the leaving molecule's desorption (with any later settling of the surface), after the exchange, from the most strongly bound state that a separate search found, into which no path was calculated. Along the path alone it's 0.96 eV.", "r²SCAN+rVV10": 1.41, "HSE06-D3(BJ)": 1.42, "rev-vdW-DF2": 1.21, "RPBE": 1.0, "ωB97M-V": 1.38}, {"member": "ScF₃(100) at its fivefold site", "note": "F* + SiCl(CH₃)₃ → Cl* + SiF(CH₃)₃. Si goes to a terminal F that isn't bonded to that Sc atom. In r²SCAN+rVV10 it is the leaving molecule's desorption (with any later settling of the surface), after the exchange, from the most strongly bound state that a separate search found, into which no path was calculated. Along the path alone it's 0.88 eV.", "r²SCAN+rVV10": 1.36, "HSE06-D3(BJ)": 1.4, "rev-vdW-DF2": 1.22, "RPBE": 1.24, "ωB97M-V": 1.4}, {"member": "ZnF₂(110)", "note": "F* + SiCl(CH₃)₃ → Cl* + SiF(CH₃)₃. Si goes to a bridging F that isn't bonded to that Zn atom. In r²SCAN+rVV10 it is the leaving molecule's desorption (with any later settling of the surface), after the exchange, from the most strongly bound state that a separate search found, into which no path was calculated. Along the path alone it's 0.93 eV.", "r²SCAN+rVV10": 1.22, "HSE06-D3(BJ)": 1.11, "rev-vdW-DF2": 0.95, "RPBE": 1.01, "ωB97M-V": 1.17}, {"member": "amorphous AlOF", "note": "F* + SiCl(CH₃)₃ → Cl* + SiF(CH₃)₃. Si goes to a bridging F of the same Al atom. No path was converged up to one of its minima, so a higher saddle may lie there. Its starting surface lies 0.2 eV above its lowest form. Its own record lists a doubt. It counts from the gas bound at another site.", "r²SCAN+rVV10": 1.49, "HSE06-D3(BJ)": 1.49, "rev-vdW-DF2": 1.52, "RPBE": 2.13, "ωB97M-V": 1.41}, {"member": "amorphous Al₂O₃ with 7.2 F per nm²", "note": "F* + SiCl(CH₃)₃ → Cl* + SiF(CH₃)₃. Si goes to a terminal F of the same Al atom. It's on the prepared surface, which can rebuild to a lower form. In r²SCAN+rVV10 it is the leaving molecule's desorption (with any later settling of the surface), after the exchange, from the most strongly bound state that a separate search found, into which no path was calculated. Along the path alone it's 0.95 eV. Its own record lists a doubt.", "r²SCAN+rVV10": 1.22, "HSE06-D3(BJ)": 1.28, "rev-vdW-DF2": 1.11, "RPBE": 1.1, "ωB97M-V": 1.23}, {"member": "amorphous HfF₄", "note": "F* + SiCl(CH₃)₃ → Cl* + SiF(CH₃)₃. Si goes to a terminal F of the same Hf atom. Its own record lists a doubt.", "r²SCAN+rVV10": 0.99, "HSE06-D3(BJ)": 0.94, "rev-vdW-DF2": 0.76, "RPBE": 0.84, "ωB97M-V": 1.02}, {"member": "amorphous HfO₂ with 6.7 F per nm²", "note": "F* + SiCl(CH₃)₃ → Cl* + SiF(CH₃)₃. Si goes to a terminal F of the same Hf atom. The whole face can rebuild to a lower form. Its starting surface lies 0.2 eV above its lowest form. In r²SCAN+rVV10 it is the leaving molecule's desorption (with any later settling of the surface), after the exchange, from the most strongly bound state that a separate search found, into which no path was calculated. Along the path alone it's 1.01 eV. Its own record lists a doubt.", "r²SCAN+rVV10": 1.12, "HSE06-D3(BJ)": 1.22, "rev-vdW-DF2": 0.98, "RPBE": 1.01, "ωB97M-V": 1.17}, {"member": "amorphous SiO₂ with 4.1 F per nm²", "note": "F* + SiCl(CH₃)₃ → Cl* + SiF(CH₃)₃. Si goes to a terminal F of the same Si atom. It's on the prepared surface, which can rebuild to a lower form. Its own record lists a doubt.", "r²SCAN+rVV10": 1.76, "CCSD(T) on a cluster": 1.96, "HSE06-D3(BJ)": 1.84, "rev-vdW-DF2": 1.7, "RPBE": 2.32, "ωB97M-V": 1.76}, {"member": "fluorinated monoclinic HfO₂(-111), with 18.3 F per nm²", "note": "F* + SiCl(CH₃)₃ → Cl* + SiF(CH₃)₃. Si goes to a terminal F of the same Hf atom. In r²SCAN+rVV10 this path's own products lie 0.4 eV above the saddle. It's on the prepared surface, which can rebuild to a lower form. Its path ends far above the lowest product."}, {"member": "fluorinated monoclinic ZrO₂(-111), with 18.0 F per nm²", "note": "F* + SiCl(CH₃)₃ → Cl* + SiF(CH₃)₃. Si goes to a terminal F of the same Zr atom. In r²SCAN+rVV10 this path's own products lie 0.3 eV above the saddle. It's on the prepared surface, which can rebuild to a lower form. Its path ends far above the lowest product."}, {"member": "fluorinated wurtzite ZnO(10-10), with 11.9 F per nm²", "note": "F* + SiCl(CH₃)₃ → Cl* + SiF(CH₃)₃. Si goes to a bridging F of the same Zn atom. It's on the prepared surface, which can rebuild to a lower form. In r²SCAN+rVV10 it is the leaving molecule's desorption (with any later settling of the surface), after the exchange, from the most strongly bound state that a separate search found, into which no path was calculated. Along the path alone it's 0.65 eV.", "r²SCAN+rVV10": 0.88, "HSE06-D3(BJ)": 0.81, "rev-vdW-DF2": 0.65, "RPBE": 1.24, "ωB97M-V": 0.86}, {"member": "fluorinated α-Al₂O₃(0001), with 10.2 F per nm²", "note": "F* + SiCl(CH₃)₃ → Cl* + SiF(CH₃)₃. Si goes to a terminal F of the same Al atom. In r²SCAN+rVV10 this path's own products lie 0.2 eV above the saddle. It's on the prepared surface, which can rebuild to a lower form. In r²SCAN+rVV10 it is the leaving molecule's desorption (with any later settling of the surface), after the exchange, from the most strongly bound state that a separate search found, into which no path was calculated. Along the path alone it's 0.90 eV. Its own record lists a doubt.", "r²SCAN+rVV10": 1.2, "HSE06-D3(BJ)": 1.16, "rev-vdW-DF2": 1.0, "RPBE": 0.64, "ωB97M-V": 1.21}, {"member": "fluorinated α-Al₂O₃(0001), with 15.3 F per nm²", "note": "F* + SiCl(CH₃)₃ → Cl* + SiF(CH₃)₃. Si goes to a bridging F of the same Al atom. The path also pulls the metal atom from its site. The path's last stretch only trades one F for another, and may not be needed. Its path ends far above the lowest product."}, {"member": "fluorinated β-Ga₂O₃(010), with 11.6 F per nm²", "note": "F* + SiCl(CH₃)₃ → Cl* + SiF(CH₃)₃. Si goes to a terminal F that isn't bonded to that Ga atom. Once the gas had left, the ligand moved to another atom. It's on the prepared surface, which can rebuild to a lower form. In r²SCAN+rVV10 it is the leaving molecule's desorption (with any later settling of the surface), after the exchange, from the most strongly bound state that a separate search found, into which no path was calculated. Along the path alone it's 0.64 eV. Its own record lists a doubt.", "r²SCAN+rVV10": 1.28, "HSE06-D3(BJ)": 1.17, "rev-vdW-DF2": 0.98, "RPBE": 0.77, "ωB97M-V": 1.26}, {"member": "α-AlF₃(01-12) at its fivefold site", "note": "F* + SiCl(CH₃)₃ → Cl* + SiF(CH₃)₃. Si goes to a terminal F that isn't bonded to that Al atom. In r²SCAN+rVV10 this path's own products lie 0.5 eV above the saddle. Once the gas had left, the ligand moved to another atom. In r²SCAN+rVV10 it is the leaving molecule's desorption (with any later settling of the surface), after the exchange, from the most strongly bound state that a separate search found, into which no path was calculated. Along the path alone it's 1.16 eV.", "r²SCAN+rVV10": 1.83, "HSE06-D3(BJ)": 1.73, "rev-vdW-DF2": 1.6, "RPBE": 0.82, "ωB97M-V": 1.81}, {"member": "α-AlF₃(01-12) at its sixfold site", "note": "No reliable value was found."}, {"member": "α-AlF₃(01-12) with one added AlF₃ unit", "note": "F* + SiCl(CH₃)₃ → Cl* + SiF(CH₃)₃. Si goes to a terminal F of the same Al atom. Its own record lists a doubt. It counts from the gas bound at another site.", "r²SCAN+rVV10": 1.86, "HSE06-D3(BJ)": 1.84, "rev-vdW-DF2": 1.71, "RPBE": 1.26, "ωB97M-V": 1.83}, {"member": "α-cristobalite SiO₂(101) with 4.9 F per nm²", "note": "F* + SiCl(CH₃)₃ → Cl* + SiF(CH₃)₃. Si goes to a terminal F of the same Si atom.", "r²SCAN+rVV10": 1.93, "CCSD(T) on a cluster": 2.11, "HSE06-D3(BJ)": 1.96, "rev-vdW-DF2": 1.83, "RPBE": 2.27, "ωB97M-V": 1.91}, {"member": "β-Si₃N₄(0001) with 6.0 F and 6.0 NH per nm²", "note": "F* + SiCl(CH₃)₃ → Cl* + SiF(CH₃)₃. Si goes to a terminal F of the same Si atom. Its own record lists a doubt.", "r²SCAN+rVV10": 2.45, "CCSD(T) on a cluster": 2.55, "HSE06-D3(BJ)": 2.46, "rev-vdW-DF2": 2.37, "RPBE": 3.25, "ωB97M-V": 2.4}, {"member": "β-ZrF₄(100)", "note": "F* + SiCl(CH₃)₃ → Cl* + SiF(CH₃)₃. Si goes to a terminal F of the same Zr atom. In r²SCAN+rVV10 it is the leaving molecule's desorption (with any later settling of the surface), after the exchange, from the most strongly bound state that a separate search found, into which no path was calculated. Along the path alone it's 1.00 eV. Its own record lists a doubt.", "r²SCAN+rVV10": 1.21, "HSE06-D3(BJ)": 1.18, "rev-vdW-DF2": 0.98, "RPBE": 1.18, "ωB97M-V": 1.26}], "agreement": {"margin": 0.03, "all methods but RPBE and CCSD(T) on a cluster": {"on_each_member's_sign": {"agree": 20, "disagree": 0}, "on_each_pair's_order": {"agree": 161, "disagree": 8, "too_close_to_tell": 21}}, "all methods": {"on_each_member's_sign": {"agree": 20, "disagree": 0}, "on_each_pair's_order": {"agree": 105, "disagree": 66, "too_close_to_tell": 19}}, "HSE06-D3(BJ) against r²SCAN+rVV10": {"on_each_member's_sign": {"agree": 20, "disagree": 0}, "on_each_pair's_order": {"agree": 168, "disagree": 7, "too_close_to_tell": 15}, "mean_difference": -0.024, "mean_absolute_difference_as_percent_of_the_mean_size": 4.3, "mean_absolute_difference_in_changes_between_members_as_percent_of_their_mean_size": 16.4}, "rev-vdW-DF2 against r²SCAN+rVV10": {"on_each_member's_sign": {"agree": 20, "disagree": 0}, "on_each_pair's_order": {"agree": 166, "disagree": 4, "too_close_to_tell": 20}, "mean_difference": -0.166, "mean_absolute_difference_as_percent_of_the_mean_size": 12.7, "mean_absolute_difference_in_changes_between_members_as_percent_of_their_mean_size": 23.1}, "ωB97M-V against r²SCAN+rVV10": {"on_each_member's_sign": {"agree": 20, "disagree": 0}, "on_each_pair's_order": {"agree": 173, "disagree": 0, "too_close_to_tell": 17}, "mean_difference": -0.0085, "mean_absolute_difference_as_percent_of_the_mean_size": 2.2, "mean_absolute_difference_in_changes_between_members_as_percent_of_their_mean_size": 8.3}, "RPBE against r²SCAN+rVV10": {"on_each_member's_sign": {"agree": 20, "disagree": 0}, "on_each_pair's_order": {"agree": 110, "disagree": 62, "too_close_to_tell": 18}, "mean_difference": -0.077, "mean_absolute_difference_as_percent_of_the_mean_size": 31.0, "mean_absolute_difference_in_changes_between_members_as_percent_of_their_mean_size": 125.3}, "CCSD(T) on a cluster against r²SCAN+rVV10": {"on_each_member's_sign": {"agree": 3, "disagree": 0}, "on_each_pair's_order": {"agree": 3, "disagree": 0}, "mean_difference": 0.16, "mean_absolute_difference_as_percent_of_the_mean_size": 7.8, "mean_absolute_difference_in_changes_between_members_as_percent_of_their_mean_size": 14.5}}}, {"quantity": "the saddle's energy from the gas, in eV", "methods_and_checks": [{"for": ["GaF₃(01-12) at its fivefold site", "HfF₄(100)", "InF₃(01-12)", "LaF₃(0001)", "LiF(100)", "MgF₂(110)", "ScF₃(100) at its fivefold site", "ZnF₂(110)", "amorphous AlOF", "amorphous Al₂O₃ with 7.2 F per nm²", "amorphous HfF₄", "amorphous HfO₂ with 6.7 F per nm²", "fluorinated monoclinic HfO₂(-111), with 18.3 F per nm²", "fluorinated monoclinic ZrO₂(-111), with 18.0 F per nm²", "fluorinated wurtzite ZnO(10-10), with 11.9 F per nm²", "fluorinated α-Al₂O₃(0001), with 10.2 F per nm²", "fluorinated α-Al₂O₃(0001), with 15.3 F per nm²", "fluorinated β-Ga₂O₃(010), with 11.6 F per nm²", "α-AlF₃(01-12) at its fivefold site", "α-AlF₃(01-12) at its sixfold site", "α-AlF₃(01-12) with one added AlF₃ unit", "β-ZrF₄(100)"], "about": "A model of a step in thermal atomic layer etching. Materials and reagents are varied systematically, so this pair needn't be a known or workable etch. A star marks what is bound to the surface. Each gas is the one written molecule, though some would condense or form dimers, as those of Al and Ga do strongly. Plane-wave PAW DFT on slabs in the DFT code, with no zero-point terms. A learned potential proposed the structures, r²SCAN+rVV10 converged them, and any other method is a single point on those. This sort missed our check against the temperatures at which chlorosilanes begin to exchange Cl for F on fluoride powders, which tests only an order. Over 14 cases, the path's highest point over the free reagent in r²SCAN+rVV10 put 16 of 22 like pairs (73%) in the measured order, where the mark was 75% and chance gives 50%. No other reagent or sort of surface was tested. Si(CH₃)₄, which doesn't react, lay above SiCl₄ on 5 of the 5 fluorides that have both values, where the mark was 5 of 6. No single step's measured barrier was found. RPBE has no dispersion term, so can put a state that dispersion binds, as it does a large adsorbed molecule, far too high. The methods' agreement is therefore also counted without it. A search with twice the effort and another seed led DFT to a highest saddle or a product over 0.1 eV lower in 8 of 28 repeated cases (by up to 1.19 eV), and to another sort of outcome in 3. On bare oxides alone, it found a lower one in 4 of 7. "}, {"for": ["amorphous SiO₂ with 4.1 F per nm²", "α-cristobalite SiO₂(101) with 4.9 F per nm²", "β-Si₃N₄(0001) with 6.0 F and 6.0 NH per nm²"], "about": "A model of a step in thermal atomic layer etching. Materials and reagents are varied systematically, so this pair needn't be a known or workable etch. A star marks what is bound to the surface. Each gas is the one written molecule, though some would condense or form dimers, as those of Al and Ga do strongly. Plane-wave PAW DFT on slabs in the DFT code, with no zero-point terms. A learned potential proposed the structures, r²SCAN+rVV10 converged them, and any other method is a single point on those. This sort missed our check against the temperatures at which chlorosilanes begin to exchange Cl for F on fluoride powders, which tests only an order. Over 14 cases, the path's highest point over the free reagent in r²SCAN+rVV10 put 16 of 22 like pairs (73%) in the measured order, where the mark was 75% and chance gives 50%. No other reagent or sort of surface was tested. Si(CH₃)₄, which doesn't react, lay above SiCl₄ on 5 of the 5 fluorides that have both values, where the mark was 5 of 6. No single step's measured barrier was found. RPBE has no dispersion term, so can put a state that dispersion binds, as it does a large adsorbed molecule, far too high. The methods' agreement is therefore also counted without it. A value “on a cluster” is a hybrid's on the slab, corrected to the named method on a cluster that is cut from it, and so isn't independent of that hybrid's. A search with twice the effort and another seed led DFT to a highest saddle or a product over 0.1 eV lower in 8 of 28 repeated cases (by up to 1.19 eV), and to another sort of outcome in 3. On bare oxides alone, it found a lower one in 4 of 7. "}], "members": [{"member": "GaF₃(01-12) at its fivefold site", "note": "F* + SiCl(CH₃)₃ → Cl* + SiF(CH₃)₃. Si goes to a terminal F that isn't bonded to that Ga atom. Once the gas had left, the ligand moved to another atom. Its own record lists a doubt.", "r²SCAN+rVV10": -0.66, "HSE06-D3(BJ)": -0.52, "rev-vdW-DF2": -0.47, "RPBE": 0.66, "ωB97M-V": -0.66}, {"member": "HfF₄(100)", "note": "F* + SiCl(CH₃)₃ → Cl* + SiF(CH₃)₃. Si goes to a terminal F of the same Hf atom.", "r²SCAN+rVV10": -0.13, "HSE06-D3(BJ)": -0.07, "rev-vdW-DF2": 0.05, "RPBE": 1.06, "ωB97M-V": -0.19}, {"member": "InF₃(01-12)", "note": "F* + SiCl(CH₃)₃ → Cl* + SiF(CH₃)₃. Si goes to a bridging F of the same In atom.", "r²SCAN+rVV10": -0.2, "HSE06-D3(BJ)": -0.18, "rev-vdW-DF2": -0.12, "RPBE": 0.75, "ωB97M-V": -0.18}, {"member": "LaF₃(0001)", "note": "F* + SiCl(CH₃)₃ → Cl* + SiF(CH₃)₃. Si goes to a bridging F of the same La atom. Its own record lists a doubt.", "r²SCAN+rVV10": 0.09, "HSE06-D3(BJ)": 0.04, "rev-vdW-DF2": 0.29, "RPBE": 1.51, "ωB97M-V": 0.06}, {"member": "LiF(100)", "note": "F* + SiCl(CH₃)₃ → Cl* + SiF(CH₃)₃. Si goes to a bridging F of the same Li atom. In r²SCAN+rVV10 this path's own products lie 0.6 eV above the saddle. Its path ends far above the lowest product."}, {"member": "MgF₂(110)", "note": "F* + SiCl(CH₃)₃ → Cl* + SiF(CH₃)₃. Si goes to a bridging F that isn't bonded to that Mg atom. Once the gas had left, the ligand moved to another atom.", "r²SCAN+rVV10": -0.07, "HSE06-D3(BJ)": -0.1, "rev-vdW-DF2": 0.05, "RPBE": 1.01, "ωB97M-V": -0.08}, {"member": "ScF₃(100) at its fivefold site", "note": "F* + SiCl(CH₃)₃ → Cl* + SiF(CH₃)₃. Si goes to a terminal F that isn't bonded to that Sc atom.", "r²SCAN+rVV10": -0.38, "HSE06-D3(BJ)": -0.27, "rev-vdW-DF2": -0.08, "RPBE": 1.22, "ωB97M-V": -0.43}, {"member": "ZnF₂(110)", "note": "F* + SiCl(CH₃)₃ → Cl* + SiF(CH₃)₃. Si goes to a bridging F that isn't bonded to that Zn atom.", "r²SCAN+rVV10": -0.2, "HSE06-D3(BJ)": -0.11, "rev-vdW-DF2": -0.03, "RPBE": 1.01, "ωB97M-V": -0.16}, {"member": "amorphous AlOF", "note": "F* + SiCl(CH₃)₃ → Cl* + SiF(CH₃)₃. Si goes to a bridging F of the same Al atom. No path was converged up to one of its minima, so a higher saddle may lie there. Its starting surface lies 0.2 eV above its lowest form. Its own record lists a doubt.", "r²SCAN+rVV10": 0.42, "HSE06-D3(BJ)": 0.43, "rev-vdW-DF2": 0.49, "RPBE": 1.7, "ωB97M-V": 0.34}, {"member": "amorphous Al₂O₃ with 7.2 F per nm²", "note": "F* + SiCl(CH₃)₃ → Cl* + SiF(CH₃)₃. Si goes to a terminal F of the same Al atom. It's on the prepared surface, which can rebuild to a lower form. Its own record lists a doubt.", "r²SCAN+rVV10": 0.11, "HSE06-D3(BJ)": 0.1, "rev-vdW-DF2": 0.2, "RPBE": 0.93, "ωB97M-V": 0.12}, {"member": "amorphous HfF₄", "note": "F* + SiCl(CH₃)₃ → Cl* + SiF(CH₃)₃. Si goes to a terminal F of the same Hf atom. Its own record lists a doubt.", "r²SCAN+rVV10": -0.23, "HSE06-D3(BJ)": -0.2, "rev-vdW-DF2": -0.09, "RPBE": 0.84, "ωB97M-V": -0.23}, {"member": "amorphous HfO₂ with 6.7 F per nm²", "note": "F* + SiCl(CH₃)₃ → Cl* + SiF(CH₃)₃. Si goes to a terminal F of the same Hf atom. The whole face can rebuild to a lower form. Its starting surface lies 0.2 eV above its lowest form. Its own record lists a doubt.", "r²SCAN+rVV10": 0.11, "HSE06-D3(BJ)": 0.14, "rev-vdW-DF2": 0.25, "RPBE": 1.01, "ωB97M-V": 0.06}, {"member": "amorphous SiO₂ with 4.1 F per nm²", "note": "F* + SiCl(CH₃)₃ → Cl* + SiF(CH₃)₃. Si goes to a terminal F of the same Si atom. It's on the prepared surface, which can rebuild to a lower form. Its own record lists a doubt.", "r²SCAN+rVV10": 1.35, "CCSD(T) on a cluster": 1.53, "HSE06-D3(BJ)": 1.35, "rev-vdW-DF2": 1.34, "RPBE": 2.32, "ωB97M-V": 1.32}, {"member": "fluorinated monoclinic HfO₂(-111), with 18.3 F per nm²", "note": "F* + SiCl(CH₃)₃ → Cl* + SiF(CH₃)₃. Si goes to a terminal F of the same Hf atom. In r²SCAN+rVV10 this path's own products lie 0.4 eV above the saddle. It's on the prepared surface, which can rebuild to a lower form. Its own record lists a doubt.", "r²SCAN+rVV10": 0.49, "HSE06-D3(BJ)": 0.44, "rev-vdW-DF2": 0.6, "RPBE": 1.71, "ωB97M-V": 0.43}, {"member": "fluorinated monoclinic ZrO₂(-111), with 18.0 F per nm²", "note": "F* + SiCl(CH₃)₃ → Cl* + SiF(CH₃)₃. Si goes to a terminal F of the same Zr atom. In r²SCAN+rVV10 this path's own products lie 0.3 eV above the saddle. It's on the prepared surface, which can rebuild to a lower form. Its own record lists a doubt.", "r²SCAN+rVV10": 0.49, "HSE06-D3(BJ)": 0.43, "rev-vdW-DF2": 0.57, "RPBE": 1.66, "ωB97M-V": 0.44}, {"member": "fluorinated wurtzite ZnO(10-10), with 11.9 F per nm²", "note": "F* + SiCl(CH₃)₃ → Cl* + SiF(CH₃)₃. Si goes to a bridging F of the same Zn atom. It's on the prepared surface, which can rebuild to a lower form.", "r²SCAN+rVV10": -0.06, "HSE06-D3(BJ)": 0.05, "rev-vdW-DF2": 0.15, "RPBE": 1.24, "ωB97M-V": -0.04}, {"member": "fluorinated α-Al₂O₃(0001), with 10.2 F per nm²", "note": "F* + SiCl(CH₃)₃ → Cl* + SiF(CH₃)₃. Si goes to a terminal F of the same Al atom. In r²SCAN+rVV10 this path's own products lie 0.2 eV above the saddle. It's on the prepared surface, which can rebuild to a lower form. Its own record lists a doubt.", "r²SCAN+rVV10": -0.36, "HSE06-D3(BJ)": -0.36, "rev-vdW-DF2": -0.24, "RPBE": 0.64, "ωB97M-V": -0.39}, {"member": "fluorinated α-Al₂O₃(0001), with 15.3 F per nm²", "note": "F* + SiCl(CH₃)₃ → Cl* + SiF(CH₃)₃. Si goes to a bridging F of the same Al atom. The path also pulls the metal atom from its site. The path's last stretch only trades one F for another, and may not be needed. Its path ends far above the lowest product."}, {"member": "fluorinated β-Ga₂O₃(010), with 11.6 F per nm²", "note": "F* + SiCl(CH₃)₃ → Cl* + SiF(CH₃)₃. Si goes to a terminal F that isn't bonded to that Ga atom. Once the gas had left, the ligand moved to another atom. It's on the prepared surface, which can rebuild to a lower form. Its own record lists a doubt.", "r²SCAN+rVV10": -0.57, "HSE06-D3(BJ)": -0.49, "rev-vdW-DF2": -0.36, "RPBE": 0.77, "ωB97M-V": -0.56}, {"member": "α-AlF₃(01-12) at its fivefold site", "note": "F* + SiCl(CH₃)₃ → Cl* + SiF(CH₃)₃. Si goes to a terminal F that isn't bonded to that Al atom. In r²SCAN+rVV10 this path's own products lie 0.5 eV above the saddle. Once the gas had left, the ligand moved to another atom.", "r²SCAN+rVV10": -0.54, "HSE06-D3(BJ)": -0.43, "rev-vdW-DF2": -0.35, "RPBE": 0.78, "ωB97M-V": -0.55}, {"member": "α-AlF₃(01-12) at its sixfold site", "note": "No reliable value was found."}, {"member": "α-AlF₃(01-12) with one added AlF₃ unit", "note": "F* + SiCl(CH₃)₃ → Cl* + SiF(CH₃)₃. Si goes to a terminal F of the same Al atom. Its own record lists a doubt.", "r²SCAN+rVV10": 0.71, "HSE06-D3(BJ)": 0.76, "rev-vdW-DF2": 0.75, "RPBE": 1.26, "ωB97M-V": 0.7}, {"member": "α-cristobalite SiO₂(101) with 4.9 F per nm²", "note": "F* + SiCl(CH₃)₃ → Cl* + SiF(CH₃)₃. Si goes to a terminal F of the same Si atom.", "r²SCAN+rVV10": 1.49, "CCSD(T) on a cluster": 1.66, "HSE06-D3(BJ)": 1.48, "rev-vdW-DF2": 1.46, "RPBE": 2.27, "ωB97M-V": 1.44}, {"member": "β-Si₃N₄(0001) with 6.0 F and 6.0 NH per nm²", "note": "F* + SiCl(CH₃)₃ → Cl* + SiF(CH₃)₃. Si goes to a terminal F of the same Si atom. Its own record lists a doubt.", "r²SCAN+rVV10": 1.99, "CCSD(T) on a cluster": 2.06, "HSE06-D3(BJ)": 1.94, "rev-vdW-DF2": 1.98, "RPBE": 3.25, "ωB97M-V": 1.91}, {"member": "β-ZrF₄(100)", "note": "F* + SiCl(CH₃)₃ → Cl* + SiF(CH₃)₃. Si goes to a terminal F of the same Zr atom. Its own record lists a doubt.", "r²SCAN+rVV10": -0.05, "HSE06-D3(BJ)": 0.01, "rev-vdW-DF2": 0.12, "RPBE": 1.18, "ωB97M-V": -0.06}], "agreement": {"margin": 0.03, "all methods but RPBE and CCSD(T) on a cluster": {"on_each_member's_sign": {"agree": 17, "disagree": 4, "too_close_to_tell": 1}, "on_each_pair's_order": {"agree": 208, "disagree": 5, "too_close_to_tell": 18}}, "all methods": {"on_each_member's_sign": {"agree": 10, "disagree": 12}, "on_each_pair's_order": {"agree": 180, "disagree": 30, "too_close_to_tell": 21}}, "HSE06-D3(BJ) against r²SCAN+rVV10": {"on_each_member's_sign": {"agree": 20, "disagree": 1, "too_close_to_tell": 1}, "on_each_pair's_order": {"agree": 212, "disagree": 0, "too_close_to_tell": 19}, "mean_difference": 0.0291, "mean_absolute_difference_as_percent_of_the_mean_size": 10.8, "mean_absolute_difference_in_changes_between_members_as_percent_of_their_mean_size": 9.5}, "rev-vdW-DF2 against r²SCAN+rVV10": {"on_each_member's_sign": {"agree": 17, "disagree": 4, "too_close_to_tell": 1}, "on_each_pair's_order": {"agree": 216, "disagree": 1, "too_close_to_tell": 14}, "mean_difference": 0.125, "mean_absolute_difference_as_percent_of_the_mean_size": 26.7, "mean_absolute_difference_in_changes_between_members_as_percent_of_their_mean_size": 12.7}, "ωB97M-V against r²SCAN+rVV10": {"on_each_member's_sign": {"agree": 22, "disagree": 0}, "on_each_pair's_order": {"agree": 217, "disagree": 0, "too_close_to_tell": 14}, "mean_difference": -0.0232, "mean_absolute_difference_as_percent_of_the_mean_size": 6.6, "mean_absolute_difference_in_changes_between_members_as_percent_of_their_mean_size": 5.3}, "RPBE against r²SCAN+rVV10": {"on_each_member's_sign": {"agree": 10, "disagree": 12}, "on_each_pair's_order": {"agree": 185, "disagree": 25, "too_close_to_tell": 21}, "mean_difference": 1.14, "mean_absolute_difference_as_percent_of_the_mean_size": 233.5, "mean_absolute_difference_in_changes_between_members_as_percent_of_their_mean_size": 36.4}, "CCSD(T) on a cluster against r²SCAN+rVV10": {"on_each_member's_sign": {"agree": 3, "disagree": 0}, "on_each_pair's_order": {"agree": 3, "disagree": 0}, "mean_difference": 0.14, "mean_absolute_difference_as_percent_of_the_mean_size": 8.7, "mean_absolute_difference_in_changes_between_members_as_percent_of_their_mean_size": 17.2}}}, {"quantity": "the adsorption energy, in eV", "methods_and_checks": [{"for": ["GaF₃(01-12) at its fivefold site", "HfF₄(100)", "InF₃(01-12)", "LaF₃(0001)", "LiF(100)", "MgF₂(110)", "ScF₃(100) at its fivefold site", "ZnF₂(110)", "amorphous AlOF", "amorphous Al₂O₃ with 7.2 F per nm²", "amorphous HfF₄", "amorphous HfO₂ with 6.7 F per nm²", "fluorinated monoclinic HfO₂(-111), with 18.3 F per nm²", "fluorinated monoclinic ZrO₂(-111), with 18.0 F per nm²", "fluorinated wurtzite ZnO(10-10), with 11.9 F per nm²", "fluorinated α-Al₂O₃(0001), with 10.2 F per nm²", "fluorinated α-Al₂O₃(0001), with 15.3 F per nm²", "fluorinated β-Ga₂O₃(010), with 11.6 F per nm²", "α-AlF₃(01-12) at its fivefold site", "α-AlF₃(01-12) at its sixfold site", "α-AlF₃(01-12) with one added AlF₃ unit", "β-ZrF₄(100)"], "about": "A model of a step in thermal atomic layer etching. Materials and reagents are varied systematically, so this pair needn't be a known or workable etch. A star marks what is bound to the surface. Each gas is the one written molecule, though some would condense or form dimers, as those of Al and Ga do strongly. Plane-wave PAW DFT on slabs in the DFT code, with no zero-point terms. A learned potential proposed the structures, r²SCAN+rVV10 converged them, and any other method is a single point on those. This sort missed our check against the temperatures at which chlorosilanes begin to exchange Cl for F on fluoride powders, which tests only an order. Over 14 cases, the path's highest point over the free reagent in r²SCAN+rVV10 put 16 of 22 like pairs (73%) in the measured order, where the mark was 75% and chance gives 50%. No other reagent or sort of surface was tested. Si(CH₃)₄, which doesn't react, lay above SiCl₄ on 5 of the 5 fluorides that have both values, where the mark was 5 of 6. No single step's measured barrier was found. RPBE has no dispersion term, so can put a state that dispersion binds, as it does a large adsorbed molecule, far too high. The methods' agreement is therefore also counted without it. A search with twice the effort and another seed led DFT to a highest saddle or a product over 0.1 eV lower in 8 of 28 repeated cases (by up to 1.19 eV), and to another sort of outcome in 3. On bare oxides alone, it found a lower one in 4 of 7. "}, {"for": ["amorphous SiO₂ with 4.1 F per nm²", "α-cristobalite SiO₂(101) with 4.9 F per nm²", "β-Si₃N₄(0001) with 6.0 F and 6.0 NH per nm²"], "about": "A model of a step in thermal atomic layer etching. Materials and reagents are varied systematically, so this pair needn't be a known or workable etch. A star marks what is bound to the surface. Each gas is the one written molecule, though some would condense or form dimers, as those of Al and Ga do strongly. Plane-wave PAW DFT on slabs in the DFT code, with no zero-point terms. A learned potential proposed the structures, r²SCAN+rVV10 converged them, and any other method is a single point on those. This sort missed our check against the temperatures at which chlorosilanes begin to exchange Cl for F on fluoride powders, which tests only an order. Over 14 cases, the path's highest point over the free reagent in r²SCAN+rVV10 put 16 of 22 like pairs (73%) in the measured order, where the mark was 75% and chance gives 50%. No other reagent or sort of surface was tested. Si(CH₃)₄, which doesn't react, lay above SiCl₄ on 5 of the 5 fluorides that have both values, where the mark was 5 of 6. No single step's measured barrier was found. RPBE has no dispersion term, so can put a state that dispersion binds, as it does a large adsorbed molecule, far too high. The methods' agreement is therefore also counted without it. A value “on a cluster” is a hybrid's on the slab, corrected to the named method on a cluster that is cut from it, and so isn't independent of that hybrid's. A search with twice the effort and another seed led DFT to a highest saddle or a product over 0.1 eV lower in 8 of 28 repeated cases (by up to 1.19 eV), and to another sort of outcome in 3. On bare oxides alone, it found a lower one in 4 of 7. "}], "members": [{"member": "GaF₃(01-12) at its fivefold site", "note": "F* + SiCl(CH₃)₃ → Cl* + SiF(CH₃)₃. Once the gas had left, the ligand moved to another atom. Its own record lists a doubt.", "r²SCAN+rVV10": -1.27, "HSE06-D3(BJ)": -1.13, "rev-vdW-DF2": -1.05, "RPBE": 0.0, "ωB97M-V": -1.22}, {"member": "HfF₄(100)", "note": "F* + SiCl(CH₃)₃ → Cl* + SiF(CH₃)₃.", "r²SCAN+rVV10": -1.13, "HSE06-D3(BJ)": -1.08, "rev-vdW-DF2": -0.9, "RPBE": 0.21, "ωB97M-V": -1.18}, {"member": "InF₃(01-12)", "note": "F* + SiCl(CH₃)₃ → Cl* + SiF(CH₃)₃.", "r²SCAN+rVV10": -0.48, "HSE06-D3(BJ)": -0.44, "rev-vdW-DF2": -0.37, "RPBE": 0.33, "ωB97M-V": -0.46}, {"member": "LaF₃(0001)", "note": "F* + SiCl(CH₃)₃ → Cl* + SiF(CH₃)₃. Its own record lists a doubt.", "r²SCAN+rVV10": -0.63, "HSE06-D3(BJ)": -0.71, "rev-vdW-DF2": -0.49, "RPBE": 0.33, "ωB97M-V": -0.65}, {"member": "LiF(100)", "note": "F* + SiCl(CH₃)₃ → Cl* + SiF(CH₃)₃. Its own record lists a doubt.", "r²SCAN+rVV10": -0.36, "HSE06-D3(BJ)": -0.59, "rev-vdW-DF2": -0.28, "RPBE": 0.25, "ωB97M-V": -0.35}, {"member": "MgF₂(110)", "note": "F* + SiCl(CH₃)₃ → Cl* + SiF(CH₃)₃. Once the gas had left, the ligand moved to another atom.", "r²SCAN+rVV10": -1.03, "HSE06-D3(BJ)": -1.09, "rev-vdW-DF2": -0.86, "RPBE": 0.01, "ωB97M-V": -1.02}, {"member": "ScF₃(100) at its fivefold site", "note": "F* + SiCl(CH₃)₃ → Cl* + SiF(CH₃)₃.", "r²SCAN+rVV10": -1.09, "HSE06-D3(BJ)": -1.07, "rev-vdW-DF2": -0.89, "RPBE": -0.03, "ωB97M-V": -1.09}, {"member": "ZnF₂(110)", "note": "F* + SiCl(CH₃)₃ → Cl* + SiF(CH₃)₃.", "r²SCAN+rVV10": -1.13, "HSE06-D3(BJ)": -1.03, "rev-vdW-DF2": -0.89, "RPBE": 0.14, "ωB97M-V": -1.05}, {"member": "amorphous AlOF", "note": "F* + SiCl(CH₃)₃ → Cl* + SiF(CH₃)₃. Its starting surface lies 0.2 eV above its lowest form. Its own record lists a doubt.", "r²SCAN+rVV10": -1.06, "HSE06-D3(BJ)": -1.06, "rev-vdW-DF2": -1.03, "RPBE": -0.44, "ωB97M-V": -1.06}, {"member": "amorphous Al₂O₃ with 7.2 F per nm²", "note": "F* + SiCl(CH₃)₃ → Cl* + SiF(CH₃)₃. It's on the prepared surface, which can rebuild to a lower form. Its own record lists a doubt.", "r²SCAN+rVV10": -0.84, "HSE06-D3(BJ)": -0.93, "rev-vdW-DF2": -0.78, "RPBE": -0.18, "ωB97M-V": -0.87}, {"member": "amorphous HfF₄", "note": "F* + SiCl(CH₃)₃ → Cl* + SiF(CH₃)₃. Its own record lists a doubt.", "r²SCAN+rVV10": -0.85, "HSE06-D3(BJ)": -0.84, "rev-vdW-DF2": -0.7, "RPBE": 0.07, "ωB97M-V": -0.82}, {"member": "amorphous HfO₂ with 6.7 F per nm²", "note": "F* + SiCl(CH₃)₃ → Cl* + SiF(CH₃)₃. The whole face can rebuild to a lower form. Its starting surface lies 0.2 eV above its lowest form. Its own record lists a doubt.", "r²SCAN+rVV10": -0.9, "HSE06-D3(BJ)": -0.98, "rev-vdW-DF2": -0.74, "RPBE": 0.05, "ωB97M-V": -0.88}, {"member": "amorphous SiO₂ with 4.1 F per nm²", "note": "F* + SiCl(CH₃)₃ → Cl* + SiF(CH₃)₃. It's on the prepared surface, which can rebuild to a lower form. Its own record lists a doubt. ", "r²SCAN+rVV10": -0.41, "CCSD(T) on a cluster": -0.43, "HSE06-D3(BJ)": -0.49, "rev-vdW-DF2": -0.36, "RPBE": 0.26, "ωB97M-V": -0.44}, {"member": "fluorinated monoclinic HfO₂(-111), with 18.3 F per nm²", "note": "F* + SiCl(CH₃)₃ → Cl* + SiF(CH₃)₃. It's on the prepared surface, which can rebuild to a lower form. Its own record lists a doubt.", "r²SCAN+rVV10": -0.61, "HSE06-D3(BJ)": -0.74, "rev-vdW-DF2": -0.48, "RPBE": 0.35, "ωB97M-V": -0.65}, {"member": "fluorinated monoclinic ZrO₂(-111), with 18.0 F per nm²", "note": "F* + SiCl(CH₃)₃ → Cl* + SiF(CH₃)₃. It's on the prepared surface, which can rebuild to a lower form. Its own record lists a doubt.", "r²SCAN+rVV10": -0.61, "HSE06-D3(BJ)": -0.71, "rev-vdW-DF2": -0.48, "RPBE": 0.4, "ωB97M-V": -0.66}, {"member": "fluorinated wurtzite ZnO(10-10), with 11.9 F per nm²", "note": "F* + SiCl(CH₃)₃ → Cl* + SiF(CH₃)₃. It's on the prepared surface, which can rebuild to a lower form.", "r²SCAN+rVV10": -0.71, "HSE06-D3(BJ)": -0.66, "rev-vdW-DF2": -0.5, "RPBE": 0.49, "ωB97M-V": -0.69}, {"member": "fluorinated α-Al₂O₃(0001), with 10.2 F per nm²", "note": "F* + SiCl(CH₃)₃ → Cl* + SiF(CH₃)₃. It's on the prepared surface, which can rebuild to a lower form. Its own record lists a doubt.", "r²SCAN+rVV10": -0.85, "HSE06-D3(BJ)": -0.86, "rev-vdW-DF2": -0.7, "RPBE": 0.17, "ωB97M-V": -0.86}, {"member": "fluorinated α-Al₂O₃(0001), with 15.3 F per nm²", "note": "F* + SiCl(CH₃)₃ → Cl* + SiF(CH₃)₃. Its own record lists a doubt.", "r²SCAN+rVV10": -0.32, "HSE06-D3(BJ)": -0.43, "rev-vdW-DF2": -0.29, "RPBE": 0.17, "ωB97M-V": -0.35}, {"member": "fluorinated β-Ga₂O₃(010), with 11.6 F per nm²", "note": "F* + SiCl(CH₃)₃ → Cl* + SiF(CH₃)₃. Once the gas had left, the ligand moved to another atom. It's on the prepared surface, which can rebuild to a lower form. Its own record lists a doubt.", "r²SCAN+rVV10": -1.06, "HSE06-D3(BJ)": -0.99, "rev-vdW-DF2": -0.83, "RPBE": 0.21, "ωB97M-V": -1.03}, {"member": "α-AlF₃(01-12) at its fivefold site", "note": "F* + SiCl(CH₃)₃ → Cl* + SiF(CH₃)₃. Once the gas had left, the ligand moved to another atom.", "r²SCAN+rVV10": -1.15, "HSE06-D3(BJ)": -1.09, "rev-vdW-DF2": -0.98, "RPBE": -0.04, "ωB97M-V": -1.13}, {"member": "α-AlF₃(01-12) at its sixfold site", "note": "F* + SiCl(CH₃)₃ → Cl* + SiF(CH₃)₃. Its own record lists a doubt.", "r²SCAN+rVV10": -1.15, "HSE06-D3(BJ)": -1.09, "rev-vdW-DF2": -0.98, "RPBE": -0.04, "ωB97M-V": -1.13}, {"member": "α-AlF₃(01-12) with one added AlF₃ unit", "note": "F* + SiCl(CH₃)₃ → Cl* + SiF(CH₃)₃. Its own record lists a doubt.", "r²SCAN+rVV10": -1.15, "HSE06-D3(BJ)": -1.09, "rev-vdW-DF2": -0.96, "RPBE": 0.04, "ωB97M-V": -1.13}, {"member": "α-cristobalite SiO₂(101) with 4.9 F per nm²", "note": "F* + SiCl(CH₃)₃ → Cl* + SiF(CH₃)₃.", "r²SCAN+rVV10": -0.44, "CCSD(T) on a cluster": -0.45, "HSE06-D3(BJ)": -0.48, "rev-vdW-DF2": -0.37, "RPBE": 0.23, "ωB97M-V": -0.47}, {"member": "β-Si₃N₄(0001) with 6.0 F and 6.0 NH per nm²", "note": "F* + SiCl(CH₃)₃ → Cl* + SiF(CH₃)₃. Its own record lists a doubt.", "r²SCAN+rVV10": -0.46, "CCSD(T) on a cluster": -0.49, "HSE06-D3(BJ)": -0.52, "rev-vdW-DF2": -0.39, "RPBE": 0.23, "ωB97M-V": -0.49}, {"member": "β-ZrF₄(100)", "note": "F* + SiCl(CH₃)₃ → Cl* + SiF(CH₃)₃. Its own record lists a doubt.", "r²SCAN+rVV10": -1.05, "HSE06-D3(BJ)": -1.01, "rev-vdW-DF2": -0.82, "RPBE": 0.28, "ωB97M-V": -1.08}], "agreement": {"margin": 0.03, "all methods but RPBE and CCSD(T) on a cluster": {"on_each_member's_sign": {"agree": 25, "disagree": 0}, "on_each_pair's_order": {"agree": 237, "disagree": 21, "too_close_to_tell": 42}}, "all methods": {"on_each_member's_sign": {"agree": 4, "disagree": 18, "too_close_to_tell": 3}, "on_each_pair's_order": {"agree": 169, "disagree": 83, "too_close_to_tell": 48}}, "HSE06-D3(BJ) against r²SCAN+rVV10": {"on_each_member's_sign": {"agree": 25, "disagree": 0}, "on_each_pair's_order": {"agree": 243, "disagree": 11, "too_close_to_tell": 46}, "mean_difference": -0.0148, "mean_absolute_difference_as_percent_of_the_mean_size": 8.5, "mean_absolute_difference_in_changes_between_members_as_percent_of_their_mean_size": 28.1}, "rev-vdW-DF2 against r²SCAN+rVV10": {"on_each_member's_sign": {"agree": 25, "disagree": 0}, "on_each_pair's_order": {"agree": 255, "disagree": 6, "too_close_to_tell": 39}, "mean_difference": 0.145, "mean_absolute_difference_as_percent_of_the_mean_size": 17.5, "mean_absolute_difference_in_changes_between_members_as_percent_of_their_mean_size": 22.5}, "ωB97M-V against r²SCAN+rVV10": {"on_each_member's_sign": {"agree": 25, "disagree": 0}, "on_each_pair's_order": {"agree": 261, "disagree": 1, "too_close_to_tell": 38}, "mean_difference": -0.0008, "mean_absolute_difference_as_percent_of_the_mean_size": 3.3, "mean_absolute_difference_in_changes_between_members_as_percent_of_their_mean_size": 10.7}, "RPBE against r²SCAN+rVV10": {"on_each_member's_sign": {"agree": 4, "disagree": 18, "too_close_to_tell": 3}, "on_each_pair's_order": {"agree": 176, "disagree": 73, "too_close_to_tell": 51}, "mean_difference": 0.969, "mean_absolute_difference_as_percent_of_the_mean_size": 116.8, "mean_absolute_difference_in_changes_between_members_as_percent_of_their_mean_size": 85.3}, "CCSD(T) on a cluster against r²SCAN+rVV10": {"on_each_member's_sign": {"agree": 3, "disagree": 0}, "on_each_pair's_order": {"agree": 1, "disagree": 0, "too_close_to_tell": 2}, "mean_difference": -0.02, "mean_absolute_difference_as_percent_of_the_mean_size": 4.6, "mean_absolute_difference_in_changes_between_members_as_percent_of_their_mean_size": 40.0}}}, {"quantity": "the reaction energy, in eV", "methods_and_checks": [{"for": ["GaF₃(01-12) at its fivefold site", "HfF₄(100)", "InF₃(01-12)", "LaF₃(0001)", "LiF(100)", "MgF₂(110)", "ScF₃(100) at its fivefold site", "ZnF₂(110)", "amorphous AlOF", "amorphous Al₂O₃ with 7.2 F per nm²", "amorphous HfF₄", "amorphous HfO₂ with 6.7 F per nm²", "fluorinated monoclinic HfO₂(-111), with 18.3 F per nm²", "fluorinated monoclinic ZrO₂(-111), with 18.0 F per nm²", "fluorinated wurtzite ZnO(10-10), with 11.9 F per nm²", "fluorinated α-Al₂O₃(0001), with 10.2 F per nm²", "fluorinated α-Al₂O₃(0001), with 15.3 F per nm²", "fluorinated β-Ga₂O₃(010), with 11.6 F per nm²", "α-AlF₃(01-12) at its fivefold site", "α-AlF₃(01-12) at its sixfold site", "α-AlF₃(01-12) with one added AlF₃ unit", "β-ZrF₄(100)"], "about": "A model of a step in thermal atomic layer etching. Materials and reagents are varied systematically, so this pair needn't be a known or workable etch. A star marks what is bound to the surface. Each gas is the one written molecule, though some would condense or form dimers, as those of Al and Ga do strongly. Plane-wave PAW DFT on slabs in the DFT code, with no zero-point terms. A learned potential proposed the structures, r²SCAN+rVV10 converged them, and any other method is a single point on those. This sort missed our check against the temperatures at which chlorosilanes begin to exchange Cl for F on fluoride powders, which tests only an order. Over 14 cases, the path's highest point over the free reagent in r²SCAN+rVV10 put 16 of 22 like pairs (73%) in the measured order, where the mark was 75% and chance gives 50%. No other reagent or sort of surface was tested. Si(CH₃)₄, which doesn't react, lay above SiCl₄ on 5 of the 5 fluorides that have both values, where the mark was 5 of 6. No single step's measured barrier was found. RPBE has no dispersion term, so can put a state that dispersion binds, as it does a large adsorbed molecule, far too high. The methods' agreement is therefore also counted without it. A search with twice the effort and another seed led DFT to a highest saddle or a product over 0.1 eV lower in 8 of 28 repeated cases (by up to 1.19 eV), and to another sort of outcome in 3. On bare oxides alone, it found a lower one in 4 of 7. "}, {"for": ["amorphous SiO₂ with 4.1 F per nm²", "α-cristobalite SiO₂(101) with 4.9 F per nm²", "β-Si₃N₄(0001) with 6.0 F and 6.0 NH per nm²"], "about": "A model of a step in thermal atomic layer etching. Materials and reagents are varied systematically, so this pair needn't be a known or workable etch. A star marks what is bound to the surface. Each gas is the one written molecule, though some would condense or form dimers, as those of Al and Ga do strongly. Plane-wave PAW DFT on slabs in the DFT code, with no zero-point terms. A learned potential proposed the structures, r²SCAN+rVV10 converged them, and any other method is a single point on those. This sort missed our check against the temperatures at which chlorosilanes begin to exchange Cl for F on fluoride powders, which tests only an order. Over 14 cases, the path's highest point over the free reagent in r²SCAN+rVV10 put 16 of 22 like pairs (73%) in the measured order, where the mark was 75% and chance gives 50%. No other reagent or sort of surface was tested. Si(CH₃)₄, which doesn't react, lay above SiCl₄ on 5 of the 5 fluorides that have both values, where the mark was 5 of 6. No single step's measured barrier was found. RPBE has no dispersion term, so can put a state that dispersion binds, as it does a large adsorbed molecule, far too high. The methods' agreement is therefore also counted without it. A value “on a cluster” is a hybrid's on the slab, corrected to the named method on a cluster that is cut from it, and so isn't independent of that hybrid's. A search with twice the effort and another seed led DFT to a highest saddle or a product over 0.1 eV lower in 8 of 28 repeated cases (by up to 1.19 eV), and to another sort of outcome in 3. On bare oxides alone, it found a lower one in 4 of 7. "}], "members": [{"member": "GaF₃(01-12) at its fivefold site", "note": "F* + SiCl(CH₃)₃ → Cl* + SiF(CH₃)₃. Once the gas had left, the ligand moved to another atom. A first search with the ligand held on the reacting atom put it 0.2 eV higher in r²SCAN+rVV10. Its own record lists a doubt.", "r²SCAN+rVV10": -0.61, "HSE06-D3(BJ)": -0.61, "rev-vdW-DF2": -0.6, "RPBE": -0.47, "ωB97M-V": -0.64}, {"member": "HfF₄(100)", "note": "F* + SiCl(CH₃)₃ → Cl* + SiF(CH₃)₃.", "r²SCAN+rVV10": -0.16, "HSE06-D3(BJ)": -0.15, "rev-vdW-DF2": -0.11, "RPBE": 0.01, "ωB97M-V": -0.16}, {"member": "InF₃(01-12)", "note": "F* + SiCl(CH₃)₃ → Cl* + SiF(CH₃)₃.", "r²SCAN+rVV10": -0.71, "HSE06-D3(BJ)": -0.74, "rev-vdW-DF2": -0.71, "RPBE": -0.56, "ωB97M-V": -0.71}, {"member": "LaF₃(0001)", "note": "F* + SiCl(CH₃)₃ → Cl* + SiF(CH₃)₃. Its own record lists a doubt.", "r²SCAN+rVV10": -0.55, "HSE06-D3(BJ)": -0.6, "rev-vdW-DF2": -0.46, "RPBE": -0.29, "ωB97M-V": -0.6}, {"member": "LiF(100)", "note": "F* + SiCl(CH₃)₃ → Cl* + SiF(CH₃)₃. The surface after is in the lowest form that was found with the ligand on that atom, and not the path's own. Its own record lists a doubt.", "r²SCAN+rVV10": -0.1, "rev-vdW-DF2": 0.01, "RPBE": 0.11, "HSE06-D3(BJ)": -0.2, "ωB97M-V": -0.13}, {"member": "MgF₂(110)", "note": "F* + SiCl(CH₃)₃ → Cl* + SiF(CH₃)₃. Once the gas had left, the ligand moved to another atom. A first search with the ligand held on the reacting atom put it 0.5 eV higher in r²SCAN+rVV10.", "r²SCAN+rVV10": -0.05, "HSE06-D3(BJ)": -0.07, "rev-vdW-DF2": 0.06, "RPBE": 0.18, "ωB97M-V": -0.06}, {"member": "ScF₃(100) at its fivefold site", "note": "F* + SiCl(CH₃)₃ → Cl* + SiF(CH₃)₃.", "r²SCAN+rVV10": -0.35, "HSE06-D3(BJ)": -0.26, "rev-vdW-DF2": -0.23, "RPBE": -0.02, "ωB97M-V": -0.39}, {"member": "ZnF₂(110)", "note": "F* + SiCl(CH₃)₃ → Cl* + SiF(CH₃)₃. The surface after is in the lowest form that was found with the ligand on that atom, and not the path's own.", "r²SCAN+rVV10": -0.65, "rev-vdW-DF2": -0.65, "RPBE": -0.43, "HSE06-D3(BJ)": -0.6, "ωB97M-V": -0.67}, {"member": "amorphous AlOF", "note": "F* + SiCl(CH₃)₃ → Cl* + SiF(CH₃)₃. The surfaces before and after are each in the lowest form that was found with the ligand on that atom, and not the path's own. In that form, 1 of the surface's own O has changed site. That state's energy includes this, on which the methods can differ much. Any moves count from a rebuilt surface, 0.21 eV below the prepared one in r²SCAN+rVV10, in which the Al atom has 4 F and 2 O as neighbours. An O and an F have also traded sites about 5 Å from that atom, which gives 0.05 eV of that gain. Its own record lists a doubt.", "r²SCAN+rVV10": -0.11, "rev-vdW-DF2": -0.03, "RPBE": 0.05, "HSE06-D3(BJ)": -0.12, "ωB97M-V": -0.11}, {"member": "amorphous Al₂O₃ with 7.2 F per nm²", "note": "F* + SiCl(CH₃)₃ → Cl* + SiF(CH₃)₃. It's on the prepared surface, which can rebuild to a lower form. Its own record lists a doubt.", "r²SCAN+rVV10": -0.16, "HSE06-D3(BJ)": -0.18, "rev-vdW-DF2": -0.12, "RPBE": -0.05, "ωB97M-V": -0.17}, {"member": "amorphous HfF₄", "note": "F* + SiCl(CH₃)₃ → Cl* + SiF(CH₃)₃. Its own record lists a doubt.", "r²SCAN+rVV10": -0.21, "HSE06-D3(BJ)": -0.2, "rev-vdW-DF2": -0.14, "RPBE": -0.01, "ωB97M-V": -0.21}, {"member": "amorphous HfO₂ with 6.7 F per nm²", "note": "F* + SiCl(CH₃)₃ → Cl* + SiF(CH₃)₃. The whole face can rebuild to a lower form. The surfaces before and after are each in the lowest form that was found with the ligand on that atom, and not the path's own. Any moves count from a rebuilt surface, 0.21 eV below the prepared one in r²SCAN+rVV10, in which the Hf atom has 5 F and 1 O as neighbours. An O and an F beside that atom have traded sites. Its own record lists a doubt.", "r²SCAN+rVV10": -0.2, "rev-vdW-DF2": -0.18, "RPBE": -0.08, "HSE06-D3(BJ)": -0.27, "ωB97M-V": -0.2}, {"member": "amorphous SiO₂ with 4.1 F per nm²", "note": "F* + SiCl(CH₃)₃ → Cl* + SiF(CH₃)₃. It's on the prepared surface, which can rebuild to a lower form. Its own record lists a doubt.", "r²SCAN+rVV10": 0.18, "CCSD(T) on a cluster": 0.2, "HSE06-D3(BJ)": 0.17, "rev-vdW-DF2": 0.16, "RPBE": 0.18, "ωB97M-V": 0.16}, {"member": "fluorinated monoclinic HfO₂(-111), with 18.3 F per nm²", "note": "F* + SiCl(CH₃)₃ → Cl* + SiF(CH₃)₃. It's on the prepared surface, which can rebuild to a lower form. The surface after is in the lowest form that was found with the ligand on that atom, and not the path's own. Its own record lists a doubt.", "r²SCAN+rVV10": 0.03, "rev-vdW-DF2": 0.05, "RPBE": 0.22, "HSE06-D3(BJ)": -0.02, "ωB97M-V": 0.0}, {"member": "fluorinated monoclinic ZrO₂(-111), with 18.0 F per nm²", "note": "F* + SiCl(CH₃)₃ → Cl* + SiF(CH₃)₃. It's on the prepared surface, which can rebuild to a lower form. The surface after is in the lowest form that was found with the ligand on that atom, and not the path's own. Its own record lists a doubt.", "r²SCAN+rVV10": 0.01, "rev-vdW-DF2": 0.04, "RPBE": 0.21, "HSE06-D3(BJ)": -0.02, "ωB97M-V": 0.02}, {"member": "fluorinated wurtzite ZnO(10-10), with 11.9 F per nm²", "note": "F* + SiCl(CH₃)₃ → Cl* + SiF(CH₃)₃. It's on the prepared surface, which can rebuild to a lower form.", "r²SCAN+rVV10": -0.94, "HSE06-D3(BJ)": -0.95, "rev-vdW-DF2": -0.89, "RPBE": -0.77, "ωB97M-V": -0.91}, {"member": "fluorinated α-Al₂O₃(0001), with 10.2 F per nm²", "note": "F* + SiCl(CH₃)₃ → Cl* + SiF(CH₃)₃. It's on the prepared surface, which can rebuild to a lower form. Its own record lists a doubt.", "r²SCAN+rVV10": -0.19, "HSE06-D3(BJ)": -0.22, "rev-vdW-DF2": -0.15, "RPBE": -0.09, "ωB97M-V": -0.21}, {"member": "fluorinated α-Al₂O₃(0001), with 15.3 F per nm²", "note": "F* + SiCl(CH₃)₃ → Cl* + SiF(CH₃)₃. The surface after is in the lowest form that was found with the ligand on that atom, and not the path's own. Its own record lists a doubt.", "r²SCAN+rVV10": 0.75, "rev-vdW-DF2": 0.74, "RPBE": 0.95, "HSE06-D3(BJ)": 0.65, "ωB97M-V": 0.69}, {"member": "fluorinated β-Ga₂O₃(010), with 11.6 F per nm²", "note": "F* + SiCl(CH₃)₃ → Cl* + SiF(CH₃)₃. It's on the prepared surface, which can rebuild to a lower form. The surface after is in the lowest form that was found with the ligand on that atom, and not the path's own. Its own record lists a doubt.", "r²SCAN+rVV10": -0.78, "rev-vdW-DF2": -0.74, "RPBE": -0.56, "HSE06-D3(BJ)": -0.83, "ωB97M-V": -0.77}, {"member": "α-AlF₃(01-12) at its fivefold site", "note": "F* + SiCl(CH₃)₃ → Cl* + SiF(CH₃)₃. Once the gas had left, the ligand moved to another atom. A first search with the ligand held on the reacting atom put it 0.7 eV higher in r²SCAN+rVV10.", "r²SCAN+rVV10": -0.05, "HSE06-D3(BJ)": -0.05, "rev-vdW-DF2": -0.01, "RPBE": 0.07, "ωB97M-V": -0.07}, {"member": "α-AlF₃(01-12) at its sixfold site", "note": "F* + SiCl(CH₃)₃ → Cl* + SiF(CH₃)₃. The surface after is in the lowest form that was found with the ligand on that atom, and not the path's own. Its own record lists a doubt.", "r²SCAN+rVV10": -0.04, "rev-vdW-DF2": -0.01, "RPBE": 0.07, "HSE06-D3(BJ)": -0.05, "ωB97M-V": -0.07}, {"member": "α-AlF₃(01-12) with one added AlF₃ unit", "note": "F* + SiCl(CH₃)₃ → Cl* + SiF(CH₃)₃. Its own record lists a doubt.", "r²SCAN+rVV10": -0.08, "HSE06-D3(BJ)": -0.08, "rev-vdW-DF2": -0.04, "RPBE": -0.04, "ωB97M-V": -0.09}, {"member": "α-cristobalite SiO₂(101) with 4.9 F per nm²", "note": "F* + SiCl(CH₃)₃ → Cl* + SiF(CH₃)₃.", "r²SCAN+rVV10": 0.14, "CCSD(T) on a cluster": 0.16, "HSE06-D3(BJ)": 0.12, "rev-vdW-DF2": 0.12, "RPBE": 0.17, "ωB97M-V": 0.12}, {"member": "β-Si₃N₄(0001) with 6.0 F and 6.0 NH per nm²", "note": "F* + SiCl(CH₃)₃ → Cl* + SiF(CH₃)₃. Its own record lists a doubt.", "r²SCAN+rVV10": 0.26, "CCSD(T) on a cluster": 0.24, "HSE06-D3(BJ)": 0.18, "rev-vdW-DF2": 0.23, "RPBE": 0.35, "ωB97M-V": 0.22}, {"member": "β-ZrF₄(100)", "note": "F* + SiCl(CH₃)₃ → Cl* + SiF(CH₃)₃. Its own record lists a doubt.", "r²SCAN+rVV10": -0.14, "HSE06-D3(BJ)": -0.12, "rev-vdW-DF2": -0.08, "RPBE": 0.05, "ωB97M-V": -0.11}], "agreement": {"margin": 0.03, "all methods but RPBE and CCSD(T) on a cluster": {"on_each_member's_sign": {"agree": 18, "disagree": 1, "too_close_to_tell": 6}, "on_each_pair's_order": {"agree": 254, "disagree": 4, "too_close_to_tell": 42}}, "all methods": {"on_each_member's_sign": {"agree": 14, "disagree": 6, "too_close_to_tell": 5}, "on_each_pair's_order": {"agree": 237, "disagree": 16, "too_close_to_tell": 47}}, "HSE06-D3(BJ) against r²SCAN+rVV10": {"on_each_member's_sign": {"agree": 23, "disagree": 0, "too_close_to_tell": 2}, "on_each_pair's_order": {"agree": 265, "disagree": 2, "too_close_to_tell": 33}, "mean_difference": -0.0204, "mean_absolute_difference_as_percent_of_the_mean_size": 11.7, "mean_absolute_difference_in_changes_between_members_as_percent_of_their_mean_size": 11.7}, "rev-vdW-DF2 against r²SCAN+rVV10": {"on_each_member's_sign": {"agree": 18, "disagree": 1, "too_close_to_tell": 6}, "on_each_pair's_order": {"agree": 271, "disagree": 0, "too_close_to_tell": 29}, "mean_difference": 0.0388, "mean_absolute_difference_as_percent_of_the_mean_size": 15.2, "mean_absolute_difference_in_changes_between_members_as_percent_of_their_mean_size": 11.9}, "ωB97M-V against r²SCAN+rVV10": {"on_each_member's_sign": {"agree": 23, "disagree": 0, "too_close_to_tell": 2}, "on_each_pair's_order": {"agree": 276, "disagree": 0, "too_close_to_tell": 24}, "mean_difference": -0.0144, "mean_absolute_difference_as_percent_of_the_mean_size": 7.0, "mean_absolute_difference_in_changes_between_members_as_percent_of_their_mean_size": 6.3}, "RPBE against r²SCAN+rVV10": {"on_each_member's_sign": {"agree": 14, "disagree": 6, "too_close_to_tell": 5}, "on_each_pair's_order": {"agree": 253, "disagree": 11, "too_close_to_tell": 36}, "mean_difference": 0.158, "mean_absolute_difference_as_percent_of_the_mean_size": 53.2, "mean_absolute_difference_in_changes_between_members_as_percent_of_their_mean_size": 21.0}, "CCSD(T) on a cluster against r²SCAN+rVV10": {"on_each_member's_sign": {"agree": 3, "disagree": 0}, "on_each_pair's_order": {"agree": 3, "disagree": 0}, "mean_difference": 0.00667, "mean_absolute_difference_as_percent_of_the_mean_size": 10.3, "mean_absolute_difference_in_changes_between_members_as_percent_of_their_mean_size": 33.3}}}]}